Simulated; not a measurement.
{"formula": "Mn3Ge", "space_group": "P6_3/mmc", "property": "dilute substitutional solute", "of": {"solute": "P"}, "method": {"name": "r²SCAN supercell, relaxed in a fixed cell and corrected for its strain", "program": "dft", "known_error": "In pure non-magnetic metals, plain r²SCAN missed 22 measured heats of solution by 0.13 eV on average and up to 0.5, 32 changes of volume by 0.6 Å³ and up to 3.8, with transition metals' the worst, and 18 bindings with a vacancy by 0.07 eV and up to 0.2, and all three heats at saturation were 0.3 to 0.7 eV too high; no compound was checked; no magnet was checked in this functional."}, "notes": ["One atom of P took the place of one of Ge or Mn in a ferrimagnetic supercell of 64 atoms that repeats every 10.3 Å, and the atoms were relaxed in the fixed cell. Each of three unlike sites was calculated.", "No site between the atoms was calculated. Each relaxation kept its starting symmetry, so a lower form with less would have been missed. Zero-point motion and the entropy of vibrations are left out.", "The remaining notes are on the crystal's structure and ground state.", "A real form can lie above another if it is made at high pressure or temperature. DFT can also misrank two forms, as r²SCAN puts rutile above anatase, and hcp Co above bcc.", "r²SCAN can give a metal moments that are too large, or that the real one lacks, and can choose the wrong order.", "r²SCAN's large moments on Mn made several metals' volumes over 5% too large in our tests."], "caution": "The crystal's structure or ground state is in some doubt; see the notes after the results.", "values": {"replaces": "Ge", "heat_of_solution_from_its_element_eV": -0.69, "chemical_potential_of_the_replaced_atom_for_that_heat_from_its_element_eV": -0.48, "heat_of_solution_at_saturation_eV": 1.07, "change_of_volume_Å3_per_solute_atom": -3.3}, "structure": {"cell": {"a": 5.35, "c": 4.41}, "sites": [["Mn", "6h", 0.8339, 0.6678, 0.25], ["Ge", "2c", "1/3", "2/3", 0.25]], "relaxed_in": "r²SCAN", "starting_structure": "a calculated one from the Materials Project"}, "ground_state": {"method": "r²SCAN", "program": "dft", "energy_above_hull_meV_per_atom": 36, "magnetic_order": "ferrimagnetic"}, "notes_on_the_results": {"notes": ["Its heat of solution on Ge is −0.69 eV, counted from black P (space group Cmce; measured enthalpies usually start from red P or else from white P, which lies higher), so dissolving it gives off heat. That is for the growth of the host that favours the solute most, with a chemical potential, counted from the element at 0 K, of −0.48 eV for Ge, in equilibrium with solid Mn₄Ge from our own calculations. It would be 0.27 eV on Mn and 0.54 eV on Mn, in the growth that favours each. At saturation the heat on Ge is 1.07 eV, with chemical potentials, counted from the elements at 0 K, of −1.76 eV for P and −0.48 eV for Ge, in equilibrium with solid Mn₄Ge from our own calculations and solid Mn₆Ge₂P (structure by analogy). That heat depends on how stable solid Mn₄Ge and solid Mn₆Ge₂P really are, for which only a predicted structure was used. The higher that is, the less dissolves. The host lies 36 meV per atom above its competing phases, which set the chemical potentials. Its own atoms' are on average that much higher, and one element's may be several times that, which would shift the heats.", "Relaxing moves the nearest atoms: 12 Mn by 0.02 Å inwards on average. By the cell's stress and the host's bulk modulus, each atom of P would shrink the crystal by 3.3 Å³, or 24% of a mean atom's volume. The P has next to no moment. It changes the crystal's net moment by +0.22 μB.", "The remaining notes are on the crystal's structure and ground state.", "Another structure of this formula, one from our own calculations in space group I4/mmm, lies 29 meV per atom below the crystal.", "A non-collinear magnetic order, of which none was calculated, is likely to be lower.", "In its magnetic order, a distortion strains the crystal by up to 0.6% and shifts atoms by up to 0.06 Å, which is averaged out in the structure that is given."]}, "run_times": {"this_property": ["Choice of a supercell: 2 s on 16 vCPUs (Intel Xeon).", "r²SCAN single point (8 atoms, 1,536 k-points, spin-polarised): 42 s on 4 vCPUs (Intel Xeon 6975P-C).", "r²SCAN single point, 4 runs (spin-polarised): from 21 s (8 atoms, 1,536 k-points) to 9.1 min (64 atoms, 192 k-points) on 16 vCPUs (AMD EPYC), summing to 18 min.", "r²SCAN single point (64 atoms, 192 k-points, spin-polarised): 6.7 min on 32 vCPUs (AMD EPYC).", "r²SCAN relaxation in a fixed cell, 6 runs (64 atoms, 3×3×3 k-mesh, spin-polarised): from 3.3 min to 6.1 min (both of those: 4 steps) on 16 vCPUs (AMD EPYC), summing to 27 min.", "Together these used 15 vCPU-hours.", "Its runs, timed or not, include those on the perfect crystal, but not any shared ones behind its elements' energies and its competing phases."]}}